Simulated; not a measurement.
{"formula": "Mo4GaGeC2", "space_group": "P-6m2", "property": "electric field gradients and quadrupole couplings", "method": {"name": "r²SCAN", "program": "dft", "known_error": "In our tests on 74 crystals, 83 quadrupole couplings of various elements lay typically 10% from the measured ones, and within 25% four times in five, though small ones can be far off."}, "notes": ["The gradients are for atoms at rest. Vzz is the tensor's principal value of largest size. A coupling is the size of eQVzz/h, for the isotope's tabulated quadrupole moment Q (Stone, IAEA, INDC(NDS)-0833, 2021). A site's number counts its element's sites in the structure's order."], "structure": {"cell": {"a": 3.103, "c": 12.739}, "sites": [["Mo", "2g", 0, 0, 0.3435], ["Mo", "2h", "1/3", "2/3", 0.1653], ["Ga", "1a", 0, 0, 0], ["Ge", "1d", "1/3", "2/3", 0.5], ["C", "2i", "2/3", "1/3", 0.253]], "relaxed_in": "r²SCAN", "starting_structure": "a calculated one from the Open Quantum Materials Database"}, "values": {"sites": {"Mo1": {"Vzz_1e21_V_per_m2": 0.58, "asymmetry": 0.0, "isotope": "95Mo", "quadrupole_coupling_size_MHz": 0.31, "highest_NQR_line_MHz": 0.093}, "Mo2": {"Vzz_1e21_V_per_m2": 1.07, "asymmetry": 0.0, "isotope": "95Mo", "quadrupole_coupling_size_MHz": 0.569, "highest_NQR_line_MHz": 0.171}, "Ga": {"Vzz_1e21_V_per_m2": -12.8, "asymmetry": 0.0, "Vzz_axis": "along c", "isotope": "69Ga", "quadrupole_coupling_size_MHz": 53.1, "highest_NQR_line_MHz": 26.5}, "Ge": {"Vzz_1e21_V_per_m2": -14.6, "asymmetry": 0.0, "isotope": "73Ge", "quadrupole_coupling_size_MHz": 69.1, "highest_NQR_line_MHz": 11.5}, "C": {"Vzz_1e21_V_per_m2": 0.26, "asymmetry": 0.0}}}, "ground_state": {"method": "r²SCAN", "program": "dft", "energy_above_hull_meV_per_atom": 72, "magnetic_order": "none"}, "notes_on_the_results": {"notes": ["By Löwdin's projections, Ga's p orbital along the axis of Vzz holds 0.95 electrons, and the two across it 0.63 each on average. These counts move charge from anions to cations, so they compare only between sites with like neighbours, and to about 0.03 electron. In our tests such counts followed large changes of a gradient, but not always those of about 10%.", "At Mo1, Mo2, Ge and C, a coarser mesh of k-points may change the gradient by up to a quarter, or by 0.04 × 10²¹ V/m² where it is small."]}, "run_times": {"this_property": ["r²SCAN single point with electric field gradients (8 atoms, 4,732 k-points): 17 s on 16 vCPUs (AMD EPYC).", "r²SCAN single point with electric field gradients (8 atoms, 2,000 k-points): 28 s on 4 vCPUs (AMD EPYC).", "r²SCAN single point (8 atoms, 1,024 k-points): 16 s on 4 vCPUs (AMD EPYC).", "Together these used 7.5 vCPU-minutes."]}}